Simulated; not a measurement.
{"material": "amorphous Si₇₅B₂₅ oxide", "nominal_atomic_percent": {"B": 8.7, "O": 65.22, "Si": 26.09}, "how_its_cells_were_made": "The learned potential PET-MAD-S 1.6 cooled 6 melts of about 100 atoms (starting temperature 4200 to 4500 K) at 120 K/ps, with its pressure corrected to DFT's, to 45% of their starting temperature, and then to 300 K in a few ps. VASP, in r²SCAN+rVV10 without spin, then relaxed each glass's atoms and volume at 0 K. Springs kept the hot anions from pairing. So fast a quench leaves more disorder than a real glass has, and the composition may really crystallise or unmix.", "cell": "Number 5 of 6. One cell's values scatter about the glass's.", "atoms_in_the_cell": {"B": 10, "O": 67, "Si": 26}, "structure": {"method": "A learned potential's quench, last relaxed in r²SCAN+rVV10 by our DFT code.", "cubic_cell_side_angstrom": 11.144, "positions_angstrom": {"B": [[4.9, 10.55, 0.78], [5.31, 3.35, 10.47], [2.55, 7.02, 2.88], [2.88, 2.52, 10.22], [0.81, 0.52, 6.22], [6.55, 10.98, 8.41], [4.06, 6.88, 0.88], [2.28, 7.93, 7.36], [6.23, 6.41, 1.98], [0.16, 6.9, 6.39]], "O": [[1.51, 6.44, 10.17], [10.81, 3.45, 8.07], [4.03, 3.24, 10.01], [7.03, 3.19, 6.86], [8.0, 1.16, 1.03], [0.48, 9.25, 4.24], [7.04, 0.8, 7.64], [10.06, 3.48, 4.62], [0.53, 10.38, 6.65], [0.79, 8.93, 1.67], [10.55, 6.23, 0.63], [1.85, 4.06, 7.01], [8.25, 10.75, 3.13], [9.85, 10.45, 1.01], [10.49, 7.97, 6.16], [3.5, 7.45, 3.76], [11.11, 5.7, 5.79], [10.35, 6.02, 9.16], [4.02, 6.77, 10.67], [7.79, 7.75, 4.57], [5.9, 5.12, 2.28], [6.74, 4.58, 4.69], [7.3, 10.08, 9.16], [10.53, 3.89, 10.63], [2.91, 6.7, 1.6], [8.48, 4.13, 9.02], [7.43, 8.06, 7.1], [5.43, 1.56, 5.55], [1.89, 2.61, 9.3], [0.71, 0.75, 4.86], [1.12, 1.48, 7.11], [8.7, 5.1, 6.31], [1.22, 6.95, 3.23], [8.27, 4.91, 0.35], [2.86, 8.44, 6.22], [6.31, 5.73, 7.22], [7.54, 6.49, 9.44], [4.52, 3.56, 3.93], [9.42, 10.2, 5.42], [3.54, 10.48, 0.77], [9.81, 8.02, 2.85], [2.73, 1.78, 0.22], [6.02, 4.45, 10.07], [5.28, 7.19, 1.42], [6.85, 10.02, 5.31], [9.26, 5.75, 3.82], [1.07, 10.87, 0.06], [5.89, 2.41, 0.11], [5.55, 0.33, 1.57], [7.97, 1.24, 5.24], [7.49, 6.92, 2.17], [2.98, 1.77, 4.79], [2.86, 8.04, 8.59], [5.55, 9.64, 11.13], [3.45, 5.49, 8.47], [10.11, 3.99, 2.05], [10.02, 1.46, 2.71], [10.91, 8.51, 10.47], [2.03, 0.58, 2.5], [1.02, 2.83, 3.27], [3.5, 5.94, 5.88], [1.21, 7.07, 7.26], [6.59, 2.62, 2.68], [5.19, 10.67, 8.62], [5.6, 7.98, 8.88], [4.23, 3.57, 6.56], [5.33, 7.87, 5.52]], "Si": [[10.82, 9.46, 5.62], [6.5, 1.64, 1.37], [2.95, 6.67, 9.48], [8.57, 7.11, 3.34], [8.13, 10.85, 4.74], [9.08, 0.37, 1.95], [10.55, 2.93, 3.16], [5.82, 9.44, 9.56], [11.11, 6.87, 10.37], [4.26, 2.62, 5.23], [1.72, 1.47, 3.82], [0.04, 9.68, 0.45], [3.27, 4.81, 7.01], [6.83, 8.44, 5.64], [5.99, 3.96, 3.39], [9.8, 5.0, 5.13], [1.17, 2.89, 7.88], [6.73, 7.04, 8.15], [7.14, 4.67, 6.28], [9.86, 4.75, 0.69], [2.31, 0.38, 0.91], [6.85, 1.69, 6.33], [7.54, 4.98, 10.04], [10.08, 4.39, 9.14], [0.26, 8.24, 3.01], [3.79, 7.44, 5.35]]}}, "density": {"method": "The volume that VASP's r²SCAN+rVV10 gave after the learned potential's quench.", "known_error": "It was 4% from the measured density (root mean square) in 45 oxide glasses and dense films.", "g_per_cm3": 2.29}, "thermal_conductivity": {"method": "Calculated by the harmonic theory of Allen and Feldman, in r²SCAN+rVV10 without spin, by our plane-wave PAW DFT code. That relaxed the cell's atoms again at its volume, to 0.003 eV/Å, and found its force constants by perturbation theory, at 500 eV and Γ. They were interpolated to 4×4×4 wavevectors, with the long-ranged forces of the Born charges. A mode's diffusivity sums its couplings to the others by the heat flux, and we gave that sum's delta function a Gaussian's standard deviation of 1.6 meV, which is four spacings of the lower half of the modes. The modes have Bose–Einstein statistics, and the structure is frozen at every temperature. Anharmonicity, the long free paths of sound waves, any electrons' heat and a film's interfaces are left out.", "known_error": "It usually reads low, and it failed its check on films. For about 55 bulk oxide glasses at room temperature, it gave a median 0.8 of the measured value, and 0.65 to 1.1 for eight in ten. About a quarter of those were measured as diffusivities, which we multiplied by our own heat capacities. For 19 oxide and nitride films the median was 0.8 too, but that range was 0.5 to 1.6, and it predicted the changes between one laboratory's films no better than assuming none. In–Zn and In–Ga–Zn oxides read 0.45 to 0.75, and no oxide of Hf or Zr could be checked. Other temperatures are nearly unchecked, and the cold values can be much lower still, as Si₃N₄'s was at 100 K.", "at_300_k_w_per_m_k": 0.895, "along_x_y_and_z_at_300_k_w_per_m_k": [0.992, 0.853, 0.839], "by_temperature_w_per_m_k": {"100 K": 0.44, "150 K": 0.61, "200 K": 0.732, "250 K": 0.824, "300 K": 0.895, "400 K": 0.995, "500 K": 1.06, "600 K": 1.11}}, "dielectric_response": {"method": "Perturbation theory in r²SCAN+rVV10 by our DFT code, on a shifted 2×2×2 mesh, with the ions' part from the harmonic modes at Γ. One soft mode can dominate that part in a cell.", "known_error": "These weren't themselves checked against measurements. In 356 oxide cells both constants were a median 2% above those of a method in VASP, whose static constant erred by about 25% against measured oxides. That one was 1.6 to 1.8 times too high for five of nine films with much La or Zr, and only 0.4 to 0.6 of the four highest measured constants, those of Nb₂O₅, SrTa₂O₆, LaLuO₃ and a bismuth borate.", "electronic_dielectric_constant": 2.24, "static_dielectric_constant": 3.99, "mean_born_charges_e": {"B": 2.28, "O": -1.6, "Si": 3.26}}, "run_times": ["r²SCAN+rVV10 relaxation, perturbation theory with a field and Allen–Feldman sums in our DFT code (103 atoms): 403 s on 16 vCPUs (AMD EPYC)."]}